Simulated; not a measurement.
{"formula": "Ho2ScIn3Te6", "space_group": "C2/m", "property": "band gap", "method": {"name": "HSE06, without phonons or spin–orbit coupling", "program": "our DFT code", "known_error": "In our tests HSE06 closed several narrow gaps, of up to 0.3 eV, and an optical one of 0.75 eV. A zero can also be false where the real crystal has a lower symmetry."}, "notes": ["The calculation keeps the crystal's symmetry, so it could miss a gap that needs orbitals or charges to order, or atoms to pair.", "The remaining notes are on the crystal's structure and ground state.", "Ho is calculated as trivalent, with its 4f electrons held in the core, so their moment and levels are left out. Its PAW file is pslibrary's, regenerated with an added f projector that was set by agreement with VASP.", "The ground state's values with spin–orbit coupling are our DFT code's without it, plus the changes that VASP finds in r²SCAN, since our DFT code can't add it with our PAW files that hold 4f electrons in the core."], "caution": "Some of these results are doubtful; see the notes after them.", "structure": {"cell": {"a": 7.45, "b": 12.893, "c": 8.356, "beta": 107.27}, "sites": [["Ho", "4g", 0, 0.3339, 0], ["Sc", "2a", 0, 0, 0], ["In", "2d", 0, 0.5, 0.5], ["In", "4h", 0, 0.1702, 0.5], ["Te", "4i", 0.2505, 0, 0.7803], ["Te", "8j", 0.2336, 0.1618, 0.2156]], "relaxed_in": "r²SCAN+rVV10", "starting_structure": "a calculated one from the Alexandria database"}, "values": {"band_gap_eV": 0.0}, "ground_state": {"method": "r²SCAN+rVV10", "program": "our DFT code", "energy_above_hull_meV_per_atom": 25, "band_gap_eV": 0.0, "band_gap_with_spin_orbit_eV": 0.0, "magnetic_order_without_4f_moments": "none"}, "notes_on_the_results": {"notes": ["The bands touch, cross or nearly do, so any gap is under 0.05 eV.", "The band edges aren't followed once the gap has closed, so how far the bands overlap or have crossed is unknown.", "With spin–orbit coupling a gap may open where bands touch or cross."]}, "run_times": {"this_property": ["Our DFT code, HSE06 single point with band energies (12 atoms, 45 k-points, bands at 7 k-points): 3.6 min on 16 vCPUs (AMD EPYC)."]}}